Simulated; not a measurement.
{"formula": "Ti3O3N2", "space_group": "Cm", "property": "point defect", "of": {"defect": "F on O's site", "site": ["O", "2a", 0.9099, 0, 0.559]}, "method": {"name": "r²SCAN supercell at one k-point, searched from several starting structures in PBEsol, corrected for its size, and set against HSE06's band edges", "program": "VASP 6.6.1, with our DFT code for the band edges and the permittivity, and pydefect 0.10.1 for the correction"}, "notes": ["Only the nearest neighbours are listed, so longer bonds may be left out. In such a compound of Ti, HSE06's gap may be too wide as well as too narrow, and the levels' depths err with it. The edges' error also passes into the formation energies of charged states, and of those with a shallow or localised carrier.", "The remaining notes are on the crystal's structure and ground state.", "The gap in r²SCAN is typically 20 to 30% too narrow, by our tests."], "caution": "Some of these results are doubtful; see the notes after them.", "values": {"host_band_gap_eV": 2.98, "stable_charges": [1, 0], "transition_levels": [{"charges": "+1/0", "above_valence_band_eV": 2.96, "below_conduction_band_eV": 0.01, "kind": "shallow donor"}], "formation_energy_with_fermi_level_at_valence_band_top_eV": {"+1": -2.04, "0": 0.92}, "formation_energy_with_fermi_level_in_mid_gap_eV": -0.55, "growth_for_these_energies": {"chemical_potentials_from_elements_at_0_K_eV": {"F": -3.68, "O": -3.0}, "in_equilibrium_with": ["the phases into which the crystal would decompose, in its place", "solid Ti₈N₉ from our own calculations", "solid TiO₂ from the Materials Project", "solid Ti₂N₂F from Alexandria"]}}, "structure": {"cell": {"a": 9.812, "b": 3.777, "c": 9.899, "beta": 90.57}, "sites": [["Ti", "2a", 0, 0, 0], ["Ti", "2a", 0.0079, 0, 0.3932], ["Ti", "2a", 0.0652, 0, 0.6951], ["Ti", "2a", 0.675, 0, 0.1936], ["Ti", "2a", 0.7204, 0, 0.4966], ["Ti", "2a", 0.73, 0, 0.8882], ["O", "2a", 0.1121, 0, 0.1842], ["O", "2a", 0.5503, 0, 0.0184], ["O", "2a", 0.6155, 0, 0.6898], ["O", "2a", 0.8186, 0, 0.3256], ["O", "2a", 0.909, 0, 0.8215], ["O", "2a", 0.9099, 0, 0.559], ["N", "2a", 0.1694, 0, 0.8663], ["N", "2a", 0.1708, 0, 0.5209], ["N", "2a", 0.5591, 0, 0.3649], ["N", "2a", 0.8192, 0, 0.0599]], "relaxed_in": "r²SCAN", "starting_structure": "a calculated one from the Alexandria database"}, "ground_state": {"method": "r²SCAN", "program": "our DFT code", "energy_above_hull_meV_per_atom": 36, "magnetic_order": "none"}, "notes_on_the_results": {"notes": ["Charges from +1 to −1 were calculated, in a supercell of 80 atoms whose images lie 9.8 Å apart. There, at one mean-value k-point, away from Γ, VASP relaxed twelve defect structures with PBEsol, and then, with r²SCAN, the best at each charge that the defect held. A relaxation stops, often at its first step in the second functional, once it is predicted to gain under 4 meV more in the first or 8 meV in the second, and that gain is counted. One that runs out of steps may have up to 50 meV left. The size correction (after Kumagai and Oba) uses a static permittivity of 26 to 57 by axis. Of three sites it is on the one that is lowest at a charge of +1, by 0.48 and 0.57 eV in PBEsol. Its other charges were started only there, and on another site its levels may differ. Of the six sites that O has, only three were calculated.", "Aligned by the mean electrostatic potential, HSE06's valence-band top lies 0.41 eV below r²SCAN's, and its conduction-band bottom 0.51 eV above r²SCAN's, whose gap is 2.06 eV with the supercell's settings. Unless it is said below, a deep level stays put while those edges move, so its depth changes by that edge's shift.", "The level (+1/0) is shallow: no deeper state of its electron was found by a search that began in PBEsol, and a hydrogen-like model with a calculated band mass of 1.3 free-electron masses binds it by roughly 0.013 eV.", "At a charge of +1, it has 3 Ti at 2.07 to 2.14 Å and 1 O at 2.43 Å, where O had 3 Ti at 1.91 to 2.02 Å and 1 O at 2.47 Å.", "By these energies the crystal can't form from N₂ and O₂ at 1000 K and 1 bar (−1.03 eV for N and −1.10 eV for O), so, of the growths that its competing phases allow, the one that needs the least of those gases is taken, whether or not it is the best. These energies put the crystal 36 meV per atom above its competing phases of other formulas, so it is taken as level with them, which narrows the chemical potentials' range or fixes them.", "At a charge of −1 the extra electrons spread widely from each of the search's usual starting structures that settled in PBEsol, whose conduction band lies too low. So four distorted starting structures were relaxed again at a k-point where that band lies 0.06 eV higher. None gave a settled structure with those electrons localised in the gap. A DX centre isn't ruled out.", "With the Fermi level less than 2.04 eV above the valence-band top its energy is below zero, so it would form until it had pushed the Fermi level back.", "The remaining notes are on the crystal's structure and ground state.", "Another structure of this formula, one from the Materials Project in space group Cm too but with its atoms arranged differently, lies 26 meV per atom below the crystal."], "on_the_method": {"known_error": "Twenty donors' levels were 0.15 eV from measured ones on average, but the seven deeper than 0.1 eV were 0.4 off and the worst 1.4; formation energies were 0.5 eV off for Schottky and Frenkel pairs, nearly all in halides, and a like calculation of neutral oxygen vacancies was 0.8 eV off."}}, "run_times": {"this_property": ["Our DFT code, r²SCAN single point (16 atoms, 48 k-points): 12 s on 4 vCPUs (AMD EPYC).", "Our DFT code, HSE06 single point with band energies (16 atoms, 60 k-points, bands at 4 k-points): 2.1 min on 16 vCPUs (AMD EPYC).", "Our DFT code, r²SCAN single point with band energies (16 atoms, 108 k-points, bands at 4 k-points): 21 s on 4 vCPUs (AMD EPYC).", "Our DFT code, r²SCAN DFPT Γ-point phonons, permittivity and Born charges with their ground state (16 atoms, 80 k-points, further k-points of its own for the field's response): 61 s on 16 vCPUs (AMD EPYC).", "pydefect, finite-size charge corrections, 13 runs: 2 to 3 s each on 4 vCPUs, summing to 30 s.", "Its runs, timed or not, include those on the perfect crystal, and any on an element, but not those behind its hull of competing phases."]}}